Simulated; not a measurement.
{"formula": "Ba3CdTa2O9", "space_group": "P-3m1", "property": "point defect", "of": {"defect": "K on Ba's site", "site": ["Ba", "2d", "1/3", "2/3", 0.3369]}, "method": {"name": "r²SCAN supercell at one k-point, searched from several starting structures in PBEsol, corrected for its size, and set against HSE06's band edges", "program": "VASP 6.6.1, with our DFT code for the band edges and the permittivity, and pydefect 0.10.1 for the correction", "known_error": "Twenty-four acceptors' levels were 0.26 eV from measured ones on average, and mostly too deep, and localised holes were up to 0.8 eV too deep; formation energies were 0.5 eV off for Schottky and Frenkel pairs, nearly all in halides, and a like calculation of neutral oxygen vacancies was 0.8 eV off."}, "notes": ["This K has no valence electron left to give once the defect's charge is −1, so at +1 the further holes are on the host's atoms. Only the nearest neighbours are listed, so longer bonds may be left out. In such a compound of Ta, HSE06's gap may be too wide as well as too narrow, and the levels' depths err with it. The edges' error also passes into the formation energies of charged states, and of those with a shallow or localised carrier.", "The remaining notes are on the crystal's structure and ground state.", "In a wide-gap oxide of Ti, V, Nb, Ta, Mo or W, the gap in r²SCAN is typically 0 to 15% below the measured edge of absorption, by our tests.", "With spin–orbit coupling a gap in r²SCAN is usually too narrow, so it needn't be nearer the real one than the gap without."], "caution": "Some of these results are doubtful; see the notes after them.", "values": {"host_band_gap_eV": 5.09, "stable_charges": [1, 0, -1], "transition_levels": [{"charges": "+1/0", "above_valence_band_eV": null, "below_conduction_band_eV": null}, {"charges": "0/-1", "above_valence_band_eV": null, "below_conduction_band_eV": null}], "formation_energy_with_fermi_level_at_valence_band_top_eV": {"+1": 0.6, "0": null, "-1": 2.12}, "formation_energy_with_fermi_level_in_mid_gap_eV": -0.43, "growth_for_these_energies": {"favours_the_defect": "most", "chemical_potentials_from_elements_at_0_K_eV": {"K": -1.85, "Ba": -5.06}, "in_equilibrium_with": ["O₂ gas at 1000 K and 1 bar", "solid CdO from the Materials Project", "solid K₂BaTa₂O₇ from OQMD"]}, "unpaired_electrons": {"+1": 0, "0": 1, "-1": 0}}, "structure": {"cell": {"a": 5.885, "c": 7.273}, "sites": [["Ba", "1a", 0, 0, 0], ["Ba", "2d", "1/3", "2/3", 0.3369], ["Cd", "1b", 0, 0, 0.5], ["Ta", "2d", "1/3", "2/3", 0.832], ["O", "3e", 0.5, 0, 0], ["O", "6i", 0.1767, 0.8233, 0.6864]], "relaxed_in": "r²SCAN", "starting_structure": "a calculated one from the Materials Project"}, "ground_state": {"method": "r²SCAN", "program": "our DFT code", "energy_above_hull_meV_per_atom": 0, "magnetic_order": "none"}, "notes_on_the_results": {"notes": ["Charges from +1 to −1 were calculated, in a supercell of 90 atoms whose images lie 10.2 Å apart. There, at one mean-value k-point, away from Γ, VASP relaxed ten defect structures with PBEsol, and then, with r²SCAN, the best at each charge that the defect held. A relaxation stops, often at its first step in the second functional, once it is predicted to gain under 4 meV more in the first or 8 meV in the second, and that gain is counted. One that runs out of steps may have up to 50 meV left. The size correction (after Kumagai and Oba) uses a static permittivity of 32 to 52 by axis. Of two sites it is on the one that is lowest at a charge of −1, by 0.21 eV in PBEsol. Its other charges were started only there, and on another site its levels may differ.", "Aligned by the mean electrostatic potential, HSE06's valence-band top lies 0.74 eV below r²SCAN's, and its conduction-band bottom 0.28 eV above r²SCAN's, whose gap is 4.07 eV with the supercell's settings. These values leave out spin–orbit coupling, which narrows the ground state's gap by 0.14 eV. Unless it is said below, a deep level stays put while those edges move, so its depth changes by that edge's shift.", "At a charge of −1, it has 12 O at 3.00 to 3.08 Å, 3 Cd at 3.56 Å and 5 Ta at 3.60 to 3.65 Å, where Ba had 12 O at 2.95 to 3.00 Å, 3 Cd at 3.60 Å and 5 Ta at 3.60 to 3.67 Å. At a charge of +1, it has 11 O at 2.66 to 3.15 Å, where Ba had 12 O at 2.95 to 3.00 Å (of which 1 O is now 3.25 Å away), and 2 O atoms have moved 0.7 Å towards the defect's site, and two O have formed a bond of 1.54 Å. At a charge of 0 the defect has the localised hole. It is shared by two O, which close from 2.74 to 2.35 Å and hold 46% and 38% of its orbital.", "The following capture's numbers are only for information, and aren't settled, since the energy of one of its two charges isn't. At a charge of 0 the defect can capture an electron from the conduction-band bottom, which frees 4.23 eV. The atoms then move, by 3.6 amu^½ Å in mass-weighted distance, and give 1.41 eV to phonons, so the emission peaks at 2.82 eV. Of that relaxation, 0.34 eV is the correction for the cell's size, mostly for the ions' polarisation beyond it. The motion and its forces are only those within the cell. By the forces that set off that motion, the phonons' mean energy is 50 meV, and so the Huang–Rhys factor is 28. That makes the band 0.62 eV wide at half its height in the cold, and 0.72 eV at 300 K. The two states' parabolas cross 1.4 eV up, which is the classical barrier to capture without light. Any error in HSE06's gap passes into these energies.", "A hole traps itself beside it by 0.86 eV, and in the perfect crystal by 0.72 eV, so the defect hardly binds it, and the energy and levels at a charge of 0 aren't counted.", "These numbers aren't settled, and are only for information. With the Fermi level at the valence-band top, the formation energy came out at 1.26 eV at a charge of 0. A localised carrier's energy is from an orbital of the distorted cell without it, and moves with its band edge from r²SCAN to HSE06. Counted from the valence-band top, the runs put the level (+1/0) at 0.66 eV and the level (0/−1) at 0.86 eV.", "O₂ is taken as no richer than at 1000 K and 1 bar, and all else is at 0 K. With the Fermi level less than 2.97 eV below the conduction-band bottom its energy is below zero, so it would form until it had pushed the Fermi level back."]}, "run_times": {"this_property": ["Our DFT code, r²SCAN single point (15 atoms, 4×4×4 k-mesh): 4 s on 4 vCPUs (AMD EPYC 9R45).", "Our DFT code, HSE06 single point with band energies (15 atoms, 36 k-points, bands at 3 k-points): 76 s on 16 vCPUs (Intel Xeon).", "Our DFT code, r²SCAN single point with band energies (15 atoms, 100 k-points, bands at 4 k-points): 16 s on 4 vCPUs (Intel Xeon).", "Our DFT code, r²SCAN DFPT Γ-point phonons, permittivity and Born charges with their ground state (15 atoms, 4×4×4 k-mesh, further k-points of its own for the field's response): 34 s on 16 vCPUs (AMD EPYC).", "pydefect, finite-size charge corrections, 17 runs: 1 to 4 s each on 4 vCPUs, summing to 42 s.", "Its runs, timed or not, include those on the perfect crystal, and any on an element, but not those behind its hull of competing phases."]}}